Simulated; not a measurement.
{"formula": "TiTaNiPd", "space_group": "P4mm", "property": "Bader charges", "method": {"name": "r²SCAN, with Bader's analysis of the density", "program": "our DFT code", "known_error": "In our tests on over 100 crystals, our DFT code's and VASP's mean charges of an element differed by 0.01 e in the median, and by about 0.3 e at most, in perchlorates, where our DFT code's match a calculation with all the electrons."}, "notes": ["A Bader charge is not an oxidation state: in a salt it's usually smaller, and in an alloy it also counts how the atoms share the space.", "Our own script averages the atoms' charges, and gives any maximum of the density on a bond between two like atoms of a non-metal or metalloid to those atoms.", "Electrons between the atoms, as in an electride, count as an atom's unless the density has a maximum there.", "The values leave out spin–orbit coupling."], "structure": {"cell": {"a": 3.146, "c": 6.008}, "sites": [["Ti", "1a", 0, 0, 0], ["Ta", "1b", 0.5, 0.5, 0.2982], ["Ni", "1a", 0, 0, 0.5072], ["Pd", "1b", 0.5, 0.5, 0.7636]], "relaxed_in": "r²SCAN", "starting_structure": "a calculated one from the Alexandria database"}, "values": {"mean_charges_e": {"Ti": 1.26, "Ta": 0.32, "Ni": -0.62, "Pd": -0.96}, "mean_basin_volumes_Å3": {"Ti": 10.3, "Ta": 17.4, "Ni": 13.4, "Pd": 18.4}}, "ground_state": {"method": "r²SCAN", "program": "our DFT code", "energy_above_hull_meV_per_atom": 49, "magnetic_order": "none"}, "run_times": {"this_property": ["Our DFT code, r²SCAN single point with Bader charges (4 atoms, 3,584 k-points): 27 s on 4 vCPUs (AMD EPYC)."]}}